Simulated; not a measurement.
{"formula": "TmSCl", "space_group": "Pmmn", "property": "Bader charges", "method": {"name": "r²SCAN+rVV10, with Bader's analysis of the density", "program": "our DFT code", "known_error": "In our tests on ten compounds of lanthanides with 4f in the core, our DFT code's charge on the lanthanide was 0.03 to 0.08 e higher than VASP's, and no other element's differed by more."}, "notes": ["A Bader charge is not an oxidation state: in a salt it's usually smaller, and in an alloy it also counts how the atoms share the space.", "Our own script averages the atoms' charges, and gives any maximum of the density on a bond between two like atoms of a non-metal or metalloid to those atoms.", "The remaining notes are on the crystal's structure and ground state.", "Tm is calculated as trivalent, with its 4f electrons held in the core, so their moment and levels are left out. Its PAW file is pslibrary's, regenerated with an added f projector that was set by agreement with VASP.", "Tm's empty 4f level may really lie below the conduction band, and narrow the gap.", "The gap in r²SCAN+rVV10 is usually too narrow, unless a real 4f level lies inside it."], "structure": {"origin_choice": 2, "cell": {"a": 3.897, "b": 5.274, "c": 7.421}, "sites": [["Tm", "2a", 0.25, 0.25, 0.1515], ["S", "2b", 0.25, 0.75, 0.0999], ["Cl", "2b", 0.25, 0.75, 0.6144]], "relaxed_in": "r²SCAN+rVV10", "starting_structure": "a calculated one from the Open Quantum Materials Database"}, "values": {"mean_charges_e": {"Tm": 2.04, "S": -1.31, "Cl": -0.73}, "mean_basin_volumes_Å3": {"Tm": 14.2, "S": 29.8, "Cl": 32.0}}, "ground_state": {"method": "r²SCAN+rVV10", "program": "our DFT code", "energy_above_hull_meV_per_atom": 0, "magnetic_order_without_4f_moments": "none"}, "run_times": {"this_property": ["Our DFT code, r²SCAN+rVV10 single point with Bader charges (6 atoms, 240 k-points): 12 s on 4 vCPUs (Intel Xeon)."]}}